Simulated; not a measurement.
{"formula": "NaH3", "space_group": "C2/m", "property": "effective masses", "method": {"name": "r²SCAN+rVV10 without spin–orbit coupling or phonons, as the bare bands' conductivity masses, averaged over each edge's carriers at 300 K", "program": "The DFT code and BoltzTraP2 26.3.1", "known_error": "In our tests against HSE06 with spin–orbit coupling, r²SCAN's mean masses were 8% off for the electrons of 12 semiconductors and 13% off for the holes of nine, which were mostly too light."}, "notes": ["A carrier's mass is the harmonic mean over directions.", "The distance to the next band is the least at one k-point, among the states within 0.1 eV of the edge.", "Coordinates of k are in the reciprocal axes of the conventional cell.", "The remaining notes are on the crystal's structure and ground state.", "The gap in r²SCAN+rVV10 is typically 20 to 30% too narrow, by our tests."], "structure": {"cell": {"a": 4.526, "b": 4.547, "c": 5.31, "beta": 103.24}, "sites": [["Na", "2a", 0, 0, 0], ["H", "2b", 0, 0.5, 0], ["H", "4i", 0.0825, 0, 0.5335]], "relaxed_in": "r²SCAN+rVV10", "starting_structure": "a calculated one from the Alexandria database"}, "values": {"electron_mass_mₑ": 0.66, "electron_masses_by_direction_mₑ": {"at 10° from [10−1]": 0.52, "at 20° from [101]": 0.73, "along b": 0.79}, "electron_density_of_states_mass_mₑ": 1.1, "effective_density_of_conduction_states_at_300_K_per_cm3": 2.9e+19, "conduction_bottom_at": "zone-boundary point k = (0.5, 0.5, −0.5)", "distance_to_the_next_conduction_band_eV": 1.07, "hole_mass_mₑ": 1.6, "hole_masses_by_direction_mₑ": {"at 4° from a": 1.0, "along b": 1.1, "at 4° from the normal to the ab plane": 31}, "hole_density_of_states_mass_mₑ": 3.5, "effective_density_of_valence_states_at_300_K_per_cm3": 1.6e+20, "valence_top_at": "zone-boundary point k = (0, 1, 0)", "distance_to_the_next_valence_band_eV": "over 3"}, "ground_state": {"method": "r²SCAN+rVV10", "program": "dft", "energy_above_hull_meV_per_atom": 68, "magnetic_order": "none"}, "notes_on_the_results": {"notes": ["Holes, whose edge lies at the zone-boundary point k = (0, 1, 0): 1.00 mₑ at 4° from a, 1.13 along b and 31.3 at 4° from the normal to the ab plane, with a harmonic mean of 1.57. Their density-of-states mass, with all bands and valleys, is 3.49 mₑ. At the edge's own wavevector, the next band lies 6.45 eV lower. Among the states within 0.1 eV of the edge, that vertical distance falls to about 6.36 eV.", "The remaining notes are on the crystal's structure and ground state.", "The crystal's relaxation began in space group P2_1/m with 8 atoms in the primitive cell, and ended within 0.03 Å of the higher symmetry of space group C2/m."]}, "run_times": {"this_property": ["r²SCAN+rVV10 single point with band energies, 5 runs (4 atoms, 192 k-points): from 4 s (bands at 268 k-points) to 9 s (bands at 300 k-points) on 4 vCPUs (Intel Xeon), summing to 34 s.", "BoltzTraP2, band interpolation and Boltzmann transport (4 atoms, 2 bands, 795 irreducible k-points): 22 s on 4 vCPUs (AMD EPYC).", "Together these used 3.7 vCPU-minutes."]}}